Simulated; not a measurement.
{"series": "Core levels of the products of the adsorption of the compounds MCl5 on bare RuAl(110)", "what_changes": "the central atom M", "about": "These values are gathered from the members' own records, and the series may have further members that aren't given here. A pair of members is compared in the methods that have both. The methods disagree on it if two put it in opposite orders, each by more than any stated margin, and it's otherwise too close to tell if one is within that margin. Signs are counted likewise. A percentage is null where the mean size is within the margin. Agreement between methods doesn't show that they're right.", "quantities": [{"quantity": "shift of the named atom's line from the free molecule's, in eV", "methods_and_checks": ["Plane-wave PAW DFT in VASP 6.6.1, as the difference of total energies with and without a core hole, corrected on a surface for the hole's periodic images. Each functional takes the same structure, which r²SCAN+rVV10 in our DFT code relaxed, mostly from a learned potential's proposal. Each element's binding energies are tied to one measured line, so the functionals' agreement on their size shows little, and it's their changes between members that test them. The runs have a frozen core, and on our test molecules r²SCAN's 2p shifts of Al, Si, P and S were on average 6 to 7% larger than all-electron PySCF's, by up to 0.6 eV, and some metals' were off by as large a share or more. A small shift whose initial- and final-state parts nearly cancel can be off by a larger one. A member with unlike atoms of an element gives the sort that its note names. Unless the quantity names an element, that atom can be of another element from one member to the next, as the one that binds comes first. Outside metals each face has its own zero, its vacuum level, so a change of binding energy between faces includes that of their potentials, and spectra wouldn't show it as it stands. Members can differ in their site and coverage, and their own records have the known errors."], "members": [{"member": "NbCl5", "note": "3d5/2 of Nb in Cl3Nb, bonded to 3 Cl, and to 2 Ru and 2 Al of the surface; counted from free NbCl5's Nb bonded to 5 Cl; its sort is unchecked against measurements", "r²SCAN": -5.44, "RPBE": -5.25, "PBEsol": -5.03}, {"member": "TaCl5", "note": "4f7/2 of Ta in Cl4Ta, bonded to 4 Cl, and to 2 Ru and 2 Al of the surface; counted from free TaCl5's Ta bonded to 5 Cl; its sort is unchecked against measurements", "r²SCAN": -4.84, "RPBE": -4.66, "PBEsol": -4.46}], "agreement": {"margin": 0.1, "all methods": {"on_each_member's_sign": {"agree": 2, "disagree": 0}, "on_each_pair's_order": {"agree": 1, "disagree": 0}}, "RPBE against r²SCAN": {"on_each_member's_sign": {"agree": 2, "disagree": 0}, "on_each_pair's_order": {"agree": 1, "disagree": 0}, "mean_difference": 0.185, "mean_absolute_difference_as_percent_of_the_mean_size": 3.6, "mean_absolute_difference_in_changes_between_members_as_percent_of_their_mean_size": 1.7}, "PBEsol against r²SCAN": {"on_each_member's_sign": {"agree": 2, "disagree": 0}, "on_each_pair's_order": {"agree": 1, "disagree": 0}, "mean_difference": 0.395, "mean_absolute_difference_as_percent_of_the_mean_size": 7.7, "mean_absolute_difference_in_changes_between_members_as_percent_of_their_mean_size": 5.0}}}, {"quantity": "Cl 2p3/2 binding energy from the Fermi level, in eV", "methods_and_checks": ["Plane-wave PAW DFT in VASP 6.6.1, as the difference of total energies with and without a core hole, corrected on a surface for the hole's periodic images. Each functional takes the same structure, which r²SCAN+rVV10 in our DFT code relaxed, mostly from a learned potential's proposal. Each element's binding energies are tied to one measured line, so the functionals' agreement on their size shows little, and it's their changes between members that test them. The runs have a frozen core, and on our test molecules r²SCAN's 2p shifts of Al, Si, P and S were on average 6 to 7% larger than all-electron PySCF's, by up to 0.6 eV, and some metals' were off by as large a share or more. A small shift whose initial- and final-state parts nearly cancel can be off by a larger one. A member with unlike atoms of an element gives the sort that its note names. Unless the quantity names an element, that atom can be of another element from one member to the next, as the one that binds comes first. Outside metals each face has its own zero, its vacuum level, so a change of binding energy between faces includes that of their potentials, and spectra wouldn't show it as it stands. Members can differ in their site and coverage, and their own records have the known errors."], "members": [{"member": "NbCl5", "note": "2p3/2 of Cl, bonded to Al and 2 Ru of the surface; its sort is unchecked against measurements", "r²SCAN": 198.81, "RPBE": 198.86, "PBEsol": 198.92}, {"member": "MoCl5", "note": "2p3/2 of Cl, bonded to Al and 2 Ru of the surface; its sort is unchecked against measurements", "r²SCAN": 198.96, "RPBE": 198.99, "PBEsol": 199.05}, {"member": "TaCl5", "note": "2p3/2 of Cl, bonded to Al and 2 Ru of the surface; its sort is unchecked against measurements", "r²SCAN": 198.89, "RPBE": 198.93, "PBEsol": 198.99}, {"member": "WCl5", "note": "2p3/2 of Cl, bonded to Al and 2 Ru of the surface; its sort is unchecked against measurements", "r²SCAN": 198.88, "RPBE": 198.93, "PBEsol": 198.99}], "agreement": {"margin": 0.1, "all methods": {"on_each_member's_sign": {"agree": 4, "disagree": 0}, "on_each_pair's_order": {"agree": 1, "disagree": 0, "too_close_to_tell": 5}}, "RPBE against r²SCAN": {"on_each_member's_sign": {"agree": 4, "disagree": 0}, "on_each_pair's_order": {"agree": 1, "disagree": 0, "too_close_to_tell": 5}, "mean_difference": 0.0425, "mean_absolute_difference_as_percent_of_the_mean_size": 0.0, "mean_absolute_difference_in_changes_between_members_as_percent_of_their_mean_size": null}, "PBEsol against r²SCAN": {"on_each_member's_sign": {"agree": 4, "disagree": 0}, "on_each_pair's_order": {"agree": 1, "disagree": 0, "too_close_to_tell": 5}, "mean_difference": 0.103, "mean_absolute_difference_as_percent_of_the_mean_size": 0.1, "mean_absolute_difference_in_changes_between_members_as_percent_of_their_mean_size": null}}}, {"quantity": "shift from the substrate's own line, of a surface atom that the species has changed, in eV", "methods_and_checks": ["Plane-wave PAW DFT in VASP 6.6.1, as the difference of total energies with and without a core hole, corrected on a surface for the hole's periodic images. Each functional takes the same structure, which r²SCAN+rVV10 in our DFT code relaxed, mostly from a learned potential's proposal. Each element's binding energies are tied to one measured line, so the functionals' agreement on their size shows little, and it's their changes between members that test them. The runs have a frozen core, and on our test molecules r²SCAN's 2p shifts of Al, Si, P and S were on average 6 to 7% larger than all-electron PySCF's, by up to 0.6 eV, and some metals' were off by as large a share or more. A small shift whose initial- and final-state parts nearly cancel can be off by a larger one. A member with unlike atoms of an element gives the sort that its note names. Unless the quantity names an element, that atom can be of another element from one member to the next, as the one that binds comes first. Outside metals each face has its own zero, its vacuum level, so a change of binding energy between faces includes that of their potentials, and spectra wouldn't show it as it stands. Members can differ in their site and coverage, and their own records have the known errors."], "members": [{"member": "NbCl5", "note": "3d5/2 of surface Ru bonded to 6 Al and 4 Ru, and to Cl and Nb of the species; its sort is unchecked against measurements", "r²SCAN": 0.34, "RPBE": 0.33, "PBEsol": 0.34}, {"member": "MoCl5", "note": "3d5/2 of surface Ru bonded to 6 Al and 4 Ru, and to Cl and Mo of the species; its sort is unchecked against measurements", "r²SCAN": 0.1, "RPBE": 0.1, "PBEsol": 0.11}, {"member": "TaCl5", "note": "3d5/2 of surface Ru bonded to 6 Al and 4 Ru, and to Ta and Cl of the species; its sort is unchecked against measurements", "r²SCAN": 0.54, "RPBE": 0.5, "PBEsol": 0.5}, {"member": "WCl5", "note": "3d5/2 of surface Ru bonded to 6 Al and 4 Ru, and to W and Cl of the species; its sort is unchecked against measurements", "r²SCAN": 0.82, "RPBE": 0.77, "PBEsol": 0.76}], "agreement": {"margin": 0.1, "all methods": {"on_each_member's_sign": {"agree": 3, "disagree": 0, "too_close_to_tell": 1}, "on_each_pair's_order": {"agree": 6, "disagree": 0}}, "RPBE against r²SCAN": {"on_each_member's_sign": {"agree": 3, "disagree": 0, "too_close_to_tell": 1}, "on_each_pair's_order": {"agree": 6, "disagree": 0}, "mean_difference": -0.025, "mean_absolute_difference_as_percent_of_the_mean_size": 5.6, "mean_absolute_difference_in_changes_between_members_as_percent_of_their_mean_size": 7.6}, "PBEsol against r²SCAN": {"on_each_member's_sign": {"agree": 3, "disagree": 0, "too_close_to_tell": 1}, "on_each_pair's_order": {"agree": 6, "disagree": 0}, "mean_difference": -0.0225, "mean_absolute_difference_as_percent_of_the_mean_size": 6.1, "mean_absolute_difference_in_changes_between_members_as_percent_of_their_mean_size": 10.6}}}]}